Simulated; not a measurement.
{"formula": "LuB2", "space_group": "P6/mmm", "property": "the formation energy and the cohesive energy", "method": {"name": "the RPA on formation and cohesion, starting from the crystal as relaxed in r²SCAN", "program": "VASP 6.6.1", "as_run": ["VASP calculated the energy by the RPA, with exact exchange, on r²SCAN's orbitals, for the structure that r²SCAN relaxed, and moved no atom."], "by_quantity": ["formation energy, cohesive energy: RPA"], "in_general": "Exact exchange plus correlation in the random-phase approximation (RPA), on r²SCAN's orbitals, for the relaxed crystal, its elements and most free atoms, without vibrations. It takes metals and magnets. In our tests it missed 41 measured formation enthalpies by 0.05 eV per atom on average, and r²SCAN by 0.07. Twelve light insulators' cohesive energies were 0.1 to 0.4 eV per atom below the measurements in Goldzak et al. (2022). VASP gives the exchange and correlation energies. In a second check, our DFT code repeats them for the crystal and most elements, but no free atom. Our own scripts combine and extrapolate runs with several cutoffs, k-meshes, boxes and frozen cores.", "caveats": ["The error is judged from the changes with the k-mesh and from tests against a second program. The cohesive energy's error also has an allowance for the free atoms, which is largest, and partly a guess, for an open d shell. Both errors leave out the RPA's own error.", "The RPA's orbitals, r²SCAN's and not PBEsol's, were chosen here partly because they matched measured energies and volumes slightly better, in tests that may have included this crystal."]}, "notes": ["VASP calculated the energy by the RPA, with exact exchange, on r²SCAN's orbitals, for the structure that r²SCAN relaxed, and moved no atom.", "The error is judged from the changes with the k-mesh and from tests against a second program. The cohesive energy's error also has an allowance for the free atoms, which is largest, and partly a guess, for an open d shell. Both errors leave out the RPA's own error. The calculations went as far as 144 k-points for LuB₂."], "caution": "Some of these results are doubtful; see the notes after them.", "values": {"formation_energy_by_the_RPA_in_eV_per_atom": -0.64, "cohesive_energy_by_the_RPA_in_eV_per_atom": 5.73}, "structure": {"cell": {"a": 3.23, "c": 3.691}, "sites": [["Lu", "1a", 0, 0, 0], ["B", "2d", "1/3", "2/3", 0.5]], "relaxed_in": "r²SCAN", "starting_structure": "a measured one from the Crystallography Open Database"}, "notes_on_the_results": {"notes": ["Formation energy by the RPA: −0.64 ± 0.14 eV per atom, from hcp Lu (space group P6_3/mmc) and α-rhombohedral B (space group R-3m), whose energies were found beforehand. VASP has no atomic dataset made for the empty states of Lu, and the error has a rough allowance for that. In our tests VASP's RPA bound LuS 0.27 eV per atom more weakly than is measured, where r²SCAN missed by 0.09, and it bound LuN and LuH₂ 0.13 and 0.08 more weakly than our DFT code's did. Solid Lu and B are as r²SCAN+rVV10 relaxed them.", "r²SCAN itself gives a formation energy of −0.769 eV per atom. From the RPA's forms of the elements, without the false moments that it gives metallic Lu, it would give about −0.78.", "Cohesive energy by the RPA: 5.73 ± 0.17 eV per atom, from free atoms, without zero-point motion. For comparison, it gives 4.1 ± 0.5 for hcp Lu and 5.59 for α-rhombohedral B, in eV per atom.", "r²SCAN itself gives a cohesive energy of 6.34 eV per atom. On the same structure as the RPA, exact exchange alone gives 3.9 eV per atom. All of these leave out spin–orbit coupling, which lowers a free atom of Lu, whose shell is open. That alone would make a measured cohesive energy lower."], "on_the_method": {"caveats": ["VASP has no atomic dataset made for the empty states of Lu, and the error has a rough allowance for that. In our tests VASP's RPA bound LuS 0.27 eV per atom more weakly than is measured, where r²SCAN missed by 0.09, and it bound LuN and LuH₂ 0.13 and 0.08 more weakly than our DFT code's did."], "uncertainty_of_the_calculation": {"formation energy": "0.14 eV per atom", "cohesive energy": "0.17 eV per atom"}}}, "run_times": {"this_calculation": ["Choice of k-meshes: 1 s on 4 vCPUs (AMD EPYC).", "VASP, r²SCAN ground state (3 atoms, 18×18×18 k-mesh): 88 s on 16 vCPUs (Intel Xeon).", "VASP, RPA@r²SCAN total energy with its ground state (3 atoms, 3×3×3 k-mesh, 540 eV cutoff, all bands, 360 eV response cutoff): 2.1 min on 16 vCPUs (AMD EPYC).", "VASP, RPA@r²SCAN total energy at reduced cutoffs with its ground state, 3 runs (3 atoms, 400 eV cutoff, bands to 220 eV, 150 eV response cutoff): from 33 s (3×3×3 k-mesh) to 3.1 min (144 k-points) on 16 vCPUs, summing to 4.5 min.", "Together these used 2.1 vCPU-hours."]}}